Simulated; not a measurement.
{"formula": "FeSiO3", "space_group": "C2/c", "property": "band gap", "method": {"name": "HSE06, without phonons or spin–orbit coupling", "program": "dft", "known_error": "In our tests on 44 magnetic insulators of 3d metals, HSE06 missed the measured gap, mostly an edge of absorption, by 0.7 eV on average, and was usually too wide."}, "notes": ["Whether the gap is direct is judged in the zone of the magnetic cell, which is twice as large as the crystal's primitive cell and folds its bands.", "Excitations within a partly filled d shell can absorb light far below this gap.", "The remaining notes are on the crystal's structure and ground state.", "The measured crystal that matches it was made under high pressure, and may be only metastable at normal pressure.", "r²SCAN+U can choose the wrong magnetic order, or give one to a crystal that really has none."], "caution": "The crystal's structure or ground state is in some doubt; see the notes after the results.", "values": {"band_gap_eV": 3.18, "gap_type": "direct", "least_direct_gap_eV": 3.18, "sizes_of_the_largest_moments_within_atomic_spheres_μB": {"Fe": 3.52}}, "structure": {"cell": {"a": 9.73, "b": 9.161, "c": 5.284, "beta": 108.61}, "sites": [["Fe", "4e", 0, 0.0966, 0.25], ["Fe", "4e", 0, 0.7451, 0.25], ["Si", "8f", 0.1994, 0.4145, 0.2381], ["O", "8f", 0.1206, 0.2615, 0.1305], ["O", "8f", 0.1246, 0.0865, 0.6598], ["O", "8f", 0.145, 0.4715, 0.4844]], "relaxed_in": "r²SCAN+U (U = 2.5 eV on Fe)", "starting_structure": "a calculated one from the Materials Project"}, "ground_state": {"method": "r²SCAN+U", "program": "dft", "energy_above_hull_meV_per_atom": 3, "band_gap_eV": 2.6, "magnetic_order": "antiferromagnetic"}, "notes_on_the_results": {"notes": ["The remaining notes are on the crystal's structure and ground state.", "The crystal's relaxation moved far from the starting structure."]}, "run_times": {"this_property": ["HSE06 single point with band energies (40 atoms, 20 k-points, bands at 1 k-point, spin-polarised): 1.9 min on 16 vCPUs (AMD EPYC)."]}}